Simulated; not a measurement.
{"formula": "CaCN2", "space_group": "R-3m", "property": "point defect", "of": {"defect": "S on N's site"}, "method": {"name": "HSE06 supercell at one k-point, with the atoms held where r²SCAN left them after a search in PBEsol, and corrected for its size", "program": "VASP 6.6.1, with our DFT code for the band gap and the permittivities, and pydefect 0.10.1 for the correction", "known_error": "Twenty donors' levels were 0.13 eV from measured ones on average, but the eight deeper than 0.1 eV were 0.3 off and the worst 1.2."}, "notes": ["Charges from +1 to −3 were calculated, in a supercell of 64 atoms whose images lie 9.8 Å apart. There, at one mean-value k-point, away from Γ, VASP relaxed 16 defect structures with PBEsol, and then, with r²SCAN, the best at each charge that the defect held. A relaxation stops, often at its first step in the second functional, once it is predicted to gain under 4 meV more in the first or 8 meV in the second, and that gain is counted. One that runs out of steps may have up to 50 meV left. The size correction (after Kumagai and Oba) uses a static permittivity of 6.1 to 10.3 by axis.", "Only the nearest neighbours are listed, so longer bonds may be left out.", "The remaining notes are on the crystal's structure and ground state.", "The gap in r²SCAN is typically 20 to 30% too narrow, by our tests."], "caution": "Some of these results are doubtful; see the notes after them.", "values": {"host_band_gap_eV": 4.82, "stable_charges": [1, 0, -1], "transition_levels": [{"charges": "+1/0", "above_valence_band_eV": 2.76, "below_conduction_band_eV": 2.06}, {"charges": "0/-1", "above_valence_band_eV": 3.07, "below_conduction_band_eV": 1.75}]}, "structure": {"cell": {"a": 3.683, "c": 14.795}, "sites": [["Ca", "3a", 0, 0, 0], ["C", "3b", 0, 0, 0.5], ["N", "6c", 0, 0, 0.417]], "relaxed_in": "r²SCAN", "starting_structure": "a measured one from the Crystallography Open Database"}, "ground_state": {"method": "r²SCAN", "program": "our DFT code", "energy_above_hull_meV_per_atom": 0, "magnetic_order": "none"}, "notes_on_the_results": {"notes": ["VASP then ran HSE06 on four of the defect's structures and on the perfect cell, with the atoms held. Those are the states that were stable in r²SCAN or might become so, and the hybrid hasn't tested any other charge. The valence-band top is the perfect cell's highest level, moved by r²SCAN's step from its k-point to the true top, and the gap of 4.8 eV is HSE06's by our DFT code.", "As the Fermi level rises through the gap, the defect's charge goes from +1 to 0, then −1. (+1/0) lies 2.76 eV above the valence-band top and 2.06 eV below the conduction-band bottom. (0/−1) lies 3.07 eV above the valence-band top and 1.75 eV below the conduction-band bottom.", "Counting from the valence-band top, the study from r²SCAN's energies, in the same gap, has (+1/0) at 2.66 eV; (0/−1) at 2.86 eV.", "At a charge of +1, it has 1 C at 1.58 Å, where N had 1 C at 1.23 Å. At a charge of 0, with one unpaired electron and 89% of the atoms' spin on one C, one N and one S, it has 1 C at 1.71 Å, where N had 1 C at 1.23 Å, and one C atom has moved 0.7 Å away from the defect's site. At a charge of −1, it has 1 C at 2.41 Å, 4 Ca at 2.56 to 3.21 Å and 1 N at 2.86 Å, where N had 1 C at 1.23 Å, 1 N at 2.45 Å and 3 Ca at 2.46 Å, and lies 0.9 Å off the site, and one C atom has moved 1.2 Å away from the defect's site.", "HSE06 often makes so wide a gap too narrow, by a few tenths of an eV or, in the widest, by over 2 eV, so levels may lie further from one edge or both than is given, and one just inside the true gap may be missed."]}, "run_times": {"this_property": ["Our DFT code, r²SCAN single point (4 atoms, 196 k-points): 3 s on 4 vCPUs (AMD EPYC).", "Our DFT code, HSE06 single point with band energies (4 atoms, 108 k-points, bands at 3 k-points): 8 s on 16 vCPUs (AMD EPYC).", "Our DFT code, r²SCAN single point with band energies (4 atoms, 320 k-points, bands at 4 k-points): 5 s on 4 vCPUs (AMD EPYC).", "Our DFT code, r²SCAN DFPT Γ-point phonons, permittivity and Born charges with their ground state (4 atoms, 196 k-points, further k-points of its own for the field's response): 13 s on 4 vCPUs (AMD EPYC).", "pydefect, finite-size charge corrections, 20 runs: 2 to 4 s each on 4 vCPUs, summing to 50 s.", "Its runs, timed or not, include those on the perfect crystal, and the semilocal search for the defect's structures."]}}